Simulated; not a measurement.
{"formula": "Ba3Lu4O9", "space_group": "R3", "property": "elastic stiffness", "method": {"name": "r²SCAN, from the stresses under strains of about 1% with the atoms relaxed, at 0 K", "program": "dft", "known_error": "In our tests of r²SCAN on semiconductors and insulators without moments, the bulk modulus was typically 6% from the measured one (167 crystals), and the shear modulus 4%, mostly too high (57)."}, "notes": ["The constants are the independent ones, in Voigt's notation, with x along a and y in the plane of a and b.", "The first three moduli are a polycrystal's, as Hill's means of Reuss's and Voigt's bounds, and they give the sound speeds and the Debye temperature. The hydrostatic bulk modulus is a single crystal's, in the limit of zero pressure. The minimum conductivity is Cahill's estimate of what vibrations alone would carry in the same solid fully disordered, at high temperature, and isn't the crystal's.", "An elastically stable crystal can still have unstable vibrations.", "The remaining notes are on the crystal's structure and ground state.", "The gap in r²SCAN is typically 20 to 30% too narrow, by our tests."], "structure": {"cell": {"a": 5.999, "c": 24.866}, "sites": [["Ba", "3a", 0, 0, 0], ["Ba", "3a", 0, 0, 0.1617], ["Ba", "3a", 0, 0, 0.5829], ["Lu", "3a", 0, 0, 0.2987], ["Lu", "3a", 0, 0, 0.4234], ["Lu", "3a", 0, 0, 0.7373], ["Lu", "3a", 0, 0, 0.8623], ["O", "9b", 0.0009, 0.5413, 0.5808], ["O", "9b", 0.0137, 0.4429, 0.0247], ["O", "9b", 0.1133, 0.7645, 0.4684]], "relaxed_in": "r²SCAN", "starting_structure": "a calculated one from the Materials Project"}, "values": {"bulk_modulus_GPa": 120, "shear_modulus_GPa": 57.8, "young_modulus_GPa": 149, "poisson_ratio": 0.29, "elastically_stable": true, "elastic_constants_GPa": {"C11": 213, "C12": 90.9, "C13": 60.0, "C33": 233, "C44": 44.4, "C14": -2.8, "C15": 2.6}, "density_g_per_cm3": 8.07, "hydrostatic_bulk_modulus_GPa": 120, "bulk_modulus_bounds_GPa": [120, 120], "shear_modulus_bounds_GPa": [55.8, 59.8], "universal_anisotropy_index": 0.36, "bulk_over_shear_modulus": 2.08, "young_moduli_along_x_y_z_GPa": [168, 168, 210], "linear_compressibilities_along_x_y_z_per_TPa": [2.72, 2.72, 2.88], "longitudinal_sound_speed_km_per_s": 4.94, "transverse_sound_speed_km_per_s": 2.68, "mean_sound_speed_km_per_s": 2.99, "debye_temperature_K": 352, "minimum_lattice_thermal_conductivity_W_per_m_K": 0.9}, "ground_state": {"method": "r²SCAN", "program": "dft", "energy_above_hull_meV_per_atom": 0, "magnetic_order": "none"}, "run_times": {"this_property": ["r²SCAN relaxation in a fixed cell for the elastic constants, 5 runs (16 atoms, 81 k-points): from 27 s (3 steps) to 2.9 min (6 steps) on 16 vCPUs, summing to 10 min."]}}